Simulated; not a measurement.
{"formula": "W4Cr3", "space_group": "P6/mmm", "property": "electric field gradients and quadrupole couplings", "method": {"name": "r²SCAN", "program": "dft", "known_error": "In our tests on 74 crystals, 83 quadrupole couplings of various elements lay typically 10% from the measured ones, and within 25% four times in five, though small ones can be far off."}, "notes": ["The gradients are for atoms at rest. Vzz is the tensor's principal value of largest size. A coupling is the size of eQVzz/h, for the isotope's tabulated quadrupole moment Q (Stone, IAEA, INDC(NDS)-0833, 2021). A site's number counts its element's sites in the structure's order.", "Spin–orbit coupling is left out, which can move the gradients at and beside W. In our tests it moved some heavy elements' by next to nothing, and Bi's in Bi₂Se₃ by over half.", "We haven't compared a gradient at W1 and W2 with measurement, so the known error doesn't cover it.", "The remaining notes are on the crystal's structure and ground state.", "r²SCAN puts the magnetic metals Cr, Fe and Co too low in energy beside many of their compounds, so one that has been made can seem unstable, most of all where that element is among its competing phases."], "caution": "Some of these results are doubtful; see the notes after them.", "values": {"sites": {"W1": {"Vzz_1e21_V_per_m2": 4.17, "asymmetry": 0.0}, "W2": {"Vzz_1e21_V_per_m2": 9.62, "asymmetry": 0.0}, "Cr": {"Vzz_1e21_V_per_m2": -3.09, "asymmetry": 0.79, "Vzz_axis": "at right angles to c", "isotope": "53Cr", "quadrupole_coupling_size_MHz": 11.2, "highest_NQR_line_MHz": 6.17}}}, "structure": {"cell": {"a": 4.79, "c": 4.962}, "sites": [["W", "2c", "1/3", "2/3", 0], ["W", "2e", 0, 0, 0.2482], ["Cr", "3g", 0.5, 0, 0.5]], "relaxed_in": "r²SCAN", "starting_structure": "a calculated one from the Alexandria database"}, "ground_state": {"method": "r²SCAN", "program": "dft", "energy_above_hull_meV_per_atom": 214, "magnetic_order": "none"}, "notes_on_the_results": {"notes": ["By Löwdin's projections, Cr's d orbitals hold 5.22 electrons, and dxy + dx²−y² − (dxz + dyz)/2 − dz² is −0.06, with z along the axis of Vzz. These counts move charge from anions to cations, so they compare only between sites with like neighbours, and to about 0.03 electron. A positive imbalance makes Vzz more positive, but uneven p orbitals, which aren't counted, often outweigh it.", "At W1 and W2, a coarser mesh of k-points may change the gradient by up to a quarter, or by 0.04 × 10²¹ V/m² where it is small.", "The remaining notes are on the crystal's structure and ground state.", "Spin–orbit coupling takes the ground state's density of states at the Fermi level from 1.08 to 0.65 per eV per atom. So large a change may come from a sharp peak, and is then unreliable."]}, "run_times": {"this_property": ["r²SCAN single point with electric field gradients (7 atoms, 17×17×17 k-mesh): 12 s on 16 vCPUs (AMD EPYC).", "r²SCAN single point with electric field gradients (7 atoms, 13×13×13 k-mesh): 18 s on 4 vCPUs (AMD EPYC).", "r²SCAN single point (7 atoms, 1,210 k-points): 17 s on 4 vCPUs (AMD EPYC).", "Together these used 5.5 vCPU-minutes."]}}